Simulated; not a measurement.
{"formula": "InIrSe3", "space_group": "C2/m", "property": "orbital make-up of the electronic states", "method": {"name": "r²SCAN, with Löwdin's projections of the states", "program": "our DFT code", "known_error": "In our tests on 61 crystals, our DFT code and VASP agreed within 0.05 eV on a centre and 1 point on a share nine times in ten, but another choice of orbitals often changes a share by 10 to 60% of itself, and typically moves a centre by 0.1 eV, or by 0.3 for an early metal's d and 0.7 for a metal's p."}, "notes": ["Our DFT code projects the states on free atoms' orbitals, made orthogonal by Löwdin's method, and our own script averages over energy, so counts and shares are approximate.", "A shell's centre is the mean energy of the middle 80% of its filled states, over all its element's atoms, and its marks are the means around their 10% and 90% points. Its count includes its share of the bonds, so a formally empty shell has one too.", "Energies are from the valence-band top, and states are counted down to −12 eV, or −17 for In 5s, In 5p and Se 4p. A shell may have gaps between its marks, so its centre is a mean and needn't be a level. Weight in a distant band can pull a mark far out, and the centre too.", "The shares of the highest filled and the lowest empty state are means over any states that are degenerate with them. Those within 0.3 eV can differ, since a flatter band nearby can outweigh that state.", "The rest of the states lies in shells that aren't named, such as most elements' outer s, or in no orbital, as between the atoms. Most metals' empty p shells aren't projected on, so their neighbours' counts and shares take in part of that weight.", "These states are calculated without spin–orbit coupling, which would split In 5p, Ir 5d and Se 4p."], "structure": {"cell": {"a": 6.688, "b": 11.527, "c": 6.547, "beta": 113.22}, "sites": [["In", "4i", 0.137, 0, 0.3041], ["Ir", "4g", 0, 0.331, 0], ["Se", "4i", 0.2828, 0, 0.7694], ["Se", "8j", 0.2136, 0.303, 0.7634]], "relaxed_in": "r²SCAN", "starting_structure": "a calculated one from the Alexandria database"}, "values": {"filled_shells": {"In 5s": {"electrons_per_atom": 1.1, "centre_eV": -6.08, "lower_mark_eV": -11.8, "upper_mark_eV": -2.4}, "In 5p": {"electrons_per_atom": 1.6, "centre_eV": null, "lower_mark_eV": null, "upper_mark_eV": -1.2}, "Ir 5d": {"electrons_per_atom": 7.7, "centre_eV": -2.84, "lower_mark_eV": -5.2, "upper_mark_eV": -0.8}, "Se 4p": {"electrons_per_atom": 4.4, "centre_eV": -3.64, "lower_mark_eV": -6.2, "upper_mark_eV": -1.1}}, "shares_within_0.3_eV_of_the_valence_band_top_percent": {"Se 4p": 59, "Ir 5d": 33, "In 5p": 3, "the rest": 4}, "shares_within_0.3_eV_of_the_conduction_band_bottom_percent": {"Ir 5d": 35, "Se 4p": 31, "In 5s": 14, "In 5p": 7, "the rest": 13}, "shares_of_the_highest_filled_state_percent": {"Se 4p": 84, "Ir 5d": 14, "the rest": 1}, "shares_of_the_lowest_empty_state_percent": {"Se 4p": 24, "Ir 5d": 23, "In 5s": 23, "In 5p": 13, "the rest": 17}}, "ground_state": {"method": "r²SCAN", "program": "our DFT code", "energy_above_hull_meV_per_atom": 39, "magnetic_order": "none"}, "notes_on_the_results": {"notes": ["Part of In 5p lies far down, among the s bands, which pull its lower mark down to −14.0 eV, and can pull its centre too, which comes out at −5.90 eV, so neither is given as a value.", "The remaining notes are on the crystal's structure and ground state.", "At its size, the gap in r²SCAN is typically 20 to 40% too narrow, by our tests, and can be under half the real one."]}, "run_times": {"this_property": ["Our DFT code, r²SCAN single point with density of states (10 atoms, 180 k-points, 900-point k-mesh for the density of states): 29 s on 16 vCPUs (AMD EPYC)."]}}